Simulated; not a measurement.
{"title": "GeH₄(g) + Cl* → H* + GeH₃Cl(g), at a surface Si atom on Cl-covered Si(001)-2×1, with one C atom just under the site", "sort": "exchange with a surface group", "process": "epitaxy on Si from the vapour, or its doping, pretreatment or contamination", "equation": "GeH₄(g) + Cl* → H* + GeH₃Cl(g)", "surface": "Cl-covered Si(001)-2×1, with one C atom just under the site: rows of dimers, eight to a cell. Each dangling bond bears Cl. The site is a surface Si atom. In the equation, * marks a group on the surface.", "molecules": ["germane"], "series": [{"series": "exchange with a surface group, as a guest atom changes (reaction: GeH₄(g) + Cl* → H* + GeH₃Cl(g); crystal: Si; face: (001)-2×1; cover of the other sites: Cl; at a surface Si atom)", "what_changes": "a guest atom", "here": "with one C atom just under the site"}, {"series": "exchange with a surface group, as the reaction changes (crystal: Si; face: (001)-2×1; cover of the other sites: Cl; a guest atom: with one C atom just under the site; at a surface Si atom)", "what_changes": "the reaction", "here": "GeH₄(g) + Cl* → H* + GeH₃Cl(g)"}], "method": {"slab": "The slab has 7 atomic layers, and was built at the bulk's r²SCAN+rVV10 lattice constants. Its lowest two layers are held, as is the underside's ending of H. The top's reconstruction and cover were chosen, and weren't tested against others. For this record DFT relaxed all but the 64 held atoms of the slab's 160 (Si₁₁₁CH₃₂Cl₁₆), in a periodic cell of 15.37 by 15.37 Å at 90° (2.36 nm²) that is 27.5 Å high.", "dft": "Plane-wave PAW DFT in our DFT code, with a cutoff of 510 eV (around which the plane waves fade out), the single k-point (0.25, 0.25), Gaussian smearing of 0.02 eV and a dipole correction. Each gas is one molecule in a box, at the same cutoff. Structures were converged on r²SCAN+rVV10's own forces, to 0.03 eV/Å unless a doubt says otherwise, by our optimiser, in which a learned potential only chooses the next point. Each energy is then a single point with a search for lower electronic states, magnetic ones included. The values in HSE06-D3(BJ), rev-vdW-DF2, RPBE and ωB97M-V are such single points on r²SCAN+rVV10's structures, and not those methods' own minima or saddles. RPBE has no dispersion term, so can put a state that dispersion binds, as it does a large adsorbed molecule, far too high.", "search": "Paths were searched with the potential PET-MAD (PET-MAD-S 1.6, learned from r²SCAN without spin), with D3(BJ) added. From 1 choice of reacting atoms it relaxed 99 poses with the bonds half made, tried to climb from 5 of them to saddles, and drove the bonds from 10 other starts, and found 10 paths, repeats included. 2 of the lowest paths were then tried in DFT. The record gives one that runs downhill from the gas if there is one, and otherwise the lowest, preferring those without side reactions. Each saddle has a negative curvature in DFT, and was followed down on both sides. A lower path, or another reaction altogether, may exist. Any barrier between the gas and the path's start wasn't searched for in DFT.", "clusters": "A value “on a cluster” is the slab's in ωB97M-V, plus the named method's less ωB97M-V's on CH13ClGeSi3, which is cut from each structure around the reacting atoms, with H on its 9 cut bonds. A gas is its own cluster. Those runs are our DFT code's, all-electron and scalar-relativistic, with the functionals in x2c-TZVPPall with added diffuse functions, and with no counterpoise correction. CCSD(T) is on restricted Hartree–Fock orbitals, with a frozen core and frozen natural orbitals, in x2c-TZVPPall, and MP2 adds the step to x2c-QZVPPall with diffuse functions, without extrapolating. Whatever the cluster leaves out, such as most of a molecule's binding by dispersion, stays the hybrid's. As a test of the cut, the change from r²SCAN+rVV10 to ωB97M-V in the barrier differs by 0.13 eV between cluster and slab, or 8% of that value.", "zero_point_terms": "They are harmonic, from the vibrations of 10 atoms at and around the reacting bonds, with all the others held. Each is for r²SCAN+rVV10's own states, and needn't suit a method whose value is between others.", "warnings": "The optimiser's points go through the program's interface for dynamics, which can warn of a trajectory's energy whenever the search jumps to an unrelated structure. A real change of electronic state at a given structure shows against its single point, and is then listed as a doubt."}, "known_errors": ["This sort of step hasn't been checked against measurements. Where 17 of our saddles' energies from the gas were set against experiments, mostly for small molecules on silicon and metals, r²SCAN+rVV10 was off by 0.38 eV on average (70% of their mean size), and too low in 16. On the same structures the error was 0.30 eV (55%) in rev-vdW-DF2, 0.28 eV (51%) in RPBE.", "In 94 random steps of this kind, a second search with two to four times the tries found a path more than 0.1 eV lower, or one with no barrier, in 6, where barriers averaged 1.0 eV. Six slower ones hadn't ended, and neither search can find a mechanism that wasn't among its routes.", "On our structures, mostly of non-metals, VASP's single points repeated 133 of r²SCAN+rVV10's barriers to 0.008 eV on average (1% of their mean size), and 159 reaction energies to 0.012 eV (1%). A finer k-mesh moved such values by under 0.01 eV on average (under 1%), and by 0.17 eV at most.", "Energies are electronic ones, extrapolated to no smearing, with no zero-point, thermal or entropy terms and no spin–orbit coupling. They hold for this slab and coverage, and the slab's size wasn't varied for this case."], "reacting_bonds": {"site_and_mechanism": "the two bonds swap partners", "bonds_to_form": ["H162–Si11", "Ge161–Cl159"], "bonds_to_break": ["H162–Ge161", "Si11–Cl159"]}, "outcome": "One saddle was found on the path.", "values": [{"quantity": "barrier", "definition": "The energy of the saddle less that of the path's start.", "eV": {"r²SCAN+rVV10": 1.57, "CCSD(T) on a cluster": 1.71, "HSE06-D3(BJ)": 1.51, "rev-vdW-DF2": 1.45, "RPBE": 2.08, "ωB97M-V": 1.62}, "agreement": "The slab's 4 methods with dispersion span 0.17 eV, or 11% of r²SCAN+rVV10's value.", "zero_point_term_to_add_eV": {"r²SCAN+rVV10": 0.01}}, {"quantity": "saddle's energy from the gas", "definition": "The energy of the saddle less that of the reactants apart. It's negative where the saddle lies below the gas's level.", "eV": {"r²SCAN+rVV10": 1.43, "CCSD(T) on a cluster": 1.55, "HSE06-D3(BJ)": 1.31, "rev-vdW-DF2": 1.31, "RPBE": 2.16, "ωB97M-V": 1.44}, "agreement": "The slab's 4 methods with dispersion agree on the sign, and span 0.13 eV, or 9% of r²SCAN+rVV10's value. RPBE, without dispersion, has the same sign as r²SCAN+rVV10.", "zero_point_term_to_add_eV": {"r²SCAN+rVV10": 0.03}}, {"quantity": "reverse barrier", "definition": "The energy of the saddle less that of the path's end.", "eV": {"r²SCAN+rVV10": 1.45, "CCSD(T) on a cluster": 1.59, "HSE06-D3(BJ)": 1.39, "rev-vdW-DF2": 1.35, "RPBE": 2.15, "ωB97M-V": 1.49}, "agreement": "The slab's 4 methods with dispersion span 0.14 eV, or 10% of r²SCAN+rVV10's value.", "zero_point_term_to_add_eV": {"r²SCAN+rVV10": -0.02}}, {"quantity": "largest rise", "definition": "Each method's own largest rise from one state to a later one, between the reactants and the products, among the states that it calculated. In r²SCAN+rVV10 it's from the path's start to the saddle.", "eV": {"r²SCAN+rVV10": 1.57, "CCSD(T) on a cluster": 1.71, "HSE06-D3(BJ)": 1.51, "rev-vdW-DF2": 1.45, "RPBE": 2.16, "ωB97M-V": 1.62}, "agreement": "The slab's 4 methods with dispersion span 0.17 eV, or 11% of r²SCAN+rVV10's value.", "zero_point_term_to_add_eV": {"r²SCAN+rVV10": 0.01}}, {"quantity": "adsorption energy", "definition": "The energy of the path's start less that of the reactants apart. It's negative where the gas binds, before it reacts. Only places near the reacting sites were searched.", "eV": {"r²SCAN+rVV10": -0.14, "CCSD(T) on a cluster": -0.17, "HSE06-D3(BJ)": -0.2, "rev-vdW-DF2": -0.14, "RPBE": 0.09, "ωB97M-V": -0.17}, "agreement": "The slab's 4 methods with dispersion agree on the sign, and span 0.06 eV, or 43% of r²SCAN+rVV10's value. RPBE, without dispersion, has the opposite sign to r²SCAN+rVV10.", "zero_point_term_to_add_eV": {"r²SCAN+rVV10": 0.02}}, {"quantity": "reaction energy", "definition": "The energy of the products apart less that of the reactants apart. It's negative where the step releases energy. The surface after was relaxed from this path's end, and may not be in its lowest form.", "eV": {"r²SCAN+rVV10": 0.21, "CCSD(T) on a cluster": 0.22, "HSE06-D3(BJ)": 0.23, "rev-vdW-DF2": 0.2, "RPBE": -0.07, "ωB97M-V": 0.22}, "agreement": "The slab's 4 methods with dispersion agree on the sign, and span 0.03 eV, or 14% of r²SCAN+rVV10's value. RPBE, without dispersion, has the opposite sign to r²SCAN+rVV10.", "zero_point_term_to_add_eV": {"r²SCAN+rVV10": 0.04}}, {"quantity": "reaction energy before anything leaves", "definition": "The energy of the path's end less that of the reactants apart.", "eV": {"r²SCAN+rVV10": -0.02, "CCSD(T) on a cluster": -0.05, "HSE06-D3(BJ)": -0.08, "rev-vdW-DF2": -0.03, "RPBE": 0.01, "ωB97M-V": -0.05}, "agreement": "The slab's 4 methods with dispersion agree on the sign, and span 0.06 eV.", "zero_point_term_to_add_eV": {"r²SCAN+rVV10": 0.05}}, {"quantity": "desorption energy of what leaves", "definition": "The energy of the products apart less that of the path's end. It includes the surface's relaxation afterwards, and no barrier to it was searched for.", "eV": {"r²SCAN+rVV10": 0.23, "CCSD(T) on a cluster": 0.27, "HSE06-D3(BJ)": 0.3, "rev-vdW-DF2": 0.23, "RPBE": -0.08, "ωB97M-V": 0.26}, "agreement": "The slab's 4 methods with dispersion agree on the sign, and span 0.07 eV, or 30% of r²SCAN+rVV10's value. RPBE, without dispersion, has the opposite sign to r²SCAN+rVV10.", "zero_point_term_to_add_eV": {"r²SCAN+rVV10": -0.02}}], "rate_constants": {"about": "log₁₀ of rates in s⁻¹ over one saddle at one site, by harmonic transition-state theory. Each takes its method's energies, and r²SCAN+rVV10's quantum vibrations of the atoms that the zero-point terms cover, with those under 50 cm⁻¹ raised to that. The spread is that of the methods with dispersion. It isn't the whole error, since tunnelling, other paths, anharmonic motion and the other atoms' entropy are left out. None is given where a barrier is too low for the theory, or from a molecule that the method binds by under 3kT. They haven't been checked against measurements, and aren't rates of growth or etching.", "tables": [{"of": "From the gas over the saddle. It's for a free site and an ideal gas at 1 Torr, and holds while adsorbed molecules mostly desorb again. None is given where they would mostly fill the site.", "rates": [{"celsius": 400, "log10_per_second": {"r²SCAN+rVV10": -8.6, "CCSD(T) on a cluster": -9.5, "HSE06-D3(BJ)": -7.7, "rev-vdW-DF2": -7.7, "RPBE": -14.1, "ωB97M-V": -8.7}, "spread_in_decades": 1.8}, {"celsius": 600, "log10_per_second": {"r²SCAN+rVV10": -5.9, "CCSD(T) on a cluster": -6.6, "HSE06-D3(BJ)": -5.3, "rev-vdW-DF2": -5.3, "RPBE": -10.2, "ωB97M-V": -6.0}, "spread_in_decades": 1.3}, {"celsius": 800, "log10_per_second": {"r²SCAN+rVV10": -4.2, "CCSD(T) on a cluster": -4.8, "HSE06-D3(BJ)": -3.7, "rev-vdW-DF2": -3.7, "RPBE": -7.7, "ωB97M-V": -4.3}, "spread_in_decades": 1.1}, {"celsius": 1000, "log10_per_second": {"r²SCAN+rVV10": -3.1, "CCSD(T) on a cluster": -3.5, "HSE06-D3(BJ)": -2.6, "rev-vdW-DF2": -2.6, "RPBE": -6.0, "ωB97M-V": -3.1}, "spread_in_decades": 0.9}]}, {"of": "From the path's start over the saddle. The molecule can desorb instead, so this doesn't rank gases by how readily they react.", "rates": [{"celsius": 400, "log10_per_second": {"r²SCAN+rVV10": null, "CCSD(T) on a cluster": null, "HSE06-D3(BJ)": -0.3, "rev-vdW-DF2": null, "RPBE": null, "ωB97M-V": null}}]}, {"of": "Backwards from the path's end over the saddle. The molecule can desorb instead, so this doesn't rank gases by how readily they react.", "rates": [{"celsius": 400, "log10_per_second": {"r²SCAN+rVV10": 0.9, "CCSD(T) on a cluster": -0.2, "HSE06-D3(BJ)": 1.4, "rev-vdW-DF2": 1.6, "RPBE": null, "ωB97M-V": 0.6}, "spread_in_decades": 1.8}, {"celsius": 600, "log10_per_second": {"r²SCAN+rVV10": null, "CCSD(T) on a cluster": 2.5, "HSE06-D3(BJ)": 3.7, "rev-vdW-DF2": null, "RPBE": null, "ωB97M-V": 3.1}}, {"celsius": 800, "log10_per_second": {"r²SCAN+rVV10": null, "CCSD(T) on a cluster": null, "HSE06-D3(BJ)": 5.2, "rev-vdW-DF2": null, "RPBE": null, "ωB97M-V": null}}]}]}, "states": {"about": "All of these are r²SCAN+rVV10's, unless a key names another method. An atom's number is its place in the cell, and a bonded neighbour is any atom within about 1.3 times the sum of the covalent radii, which at a saddle can be a mere contact. Energies count from the surface before the step, with any arriving gas far away. An imaginary wavenumber is from DFT's curvature along a direction that the optimiser's model gave, so its size is a lower limit. Stiff vibrations are the harmonic ones above 1300 cm⁻¹, of the atoms around the reacting bonds alone. Bader's charges are left out where their basins were doubtful, and on a slab with covalent bonds between like atoms, where their signs can mislead. Löwdin's are on another scale, and are too positive by the electrons that their orbitals miss, as their mean shows. A slab's gap and edges are those of the whole thin slab at its k-points, surface states and underside included, so they aren't the material's own. Those points omit Γ, so they can overstate even the slab's gap, and serve only to compare states. Where a molecule has no bound empty level, its LUMO is a state of its box. The dipole is the whole cell's, and is positive where its positive end is on top.", "in_order": [{"state": "the surface before the step", "is": "a minimum", "lengths_Å": {"Si11–Cl159": 2.06}, "bonded_neighbours_Å": {"Si11": "C23 1.97, Cl159 2.06, Si27 2.39, Si12 2.44", "Cl159": "Si11 2.06"}, "loewdin_charges_e": {"Si11": 0.59, "Cl159": -0.2, "mean of all atoms": 0.04}, "gap_eV": {"r²SCAN+rVV10": 1.71, "HSE06-D3(BJ)": 2.18}, "band_edges_from_the_vacuum_eV": {"r²SCAN+rVV10": {"highest_filled": -6.35, "lowest_empty": -4.64}, "HSE06-D3(BJ)": {"highest_filled": -6.69, "lowest_empty": -4.51}}, "dipole_e_Å": -1.19}, {"state": "the arriving gas", "is": "a molecule of GeH₄", "lengths_Å": {"H162–Ge161": 1.52}, "stiff_vibrations_per_cm": [2165, 2175, 2176, 2176], "bonded_neighbours_Å": {"Ge161": "H162 1.52, H165 1.52, H164 1.52, H163 1.52", "H162": "Ge161 1.52"}, "loewdin_charges_e": {"Ge161": 0.39, "H162": -0.04, "mean of all atoms": 0.04}, "homo_lumo_gap_eV": {"r²SCAN+rVV10": 8.5, "HSE06-D3(BJ)": 8.66}}, {"state": "the path's start", "is": "a minimum", "energy_eV": -0.14, "lengths_Å": {"H162–Si11": 4.76, "Ge161–Cl159": 3.67, "H162–Ge161": 1.52, "Si11–Cl159": 2.06}, "stiff_vibrations_per_cm": [2160, 2167, 2170, 2179], "bonded_neighbours_Å": {"Si11": "C23 1.96, Cl159 2.06, Si27 2.39, Si12 2.44", "Cl159": "Si11 2.06", "Ge161": "H162 1.52, H163 1.52, H165 1.52, H164 1.52", "H162": "Ge161 1.52"}, "loewdin_charges_e": {"Si11": 0.59, "Cl159": -0.19, "Ge161": 0.37, "H162": -0.05, "mean of all atoms": 0.04}, "gap_eV": {"r²SCAN+rVV10": 1.71, "HSE06-D3(BJ)": 2.18}, "dipole_e_Å": -1.2}, {"state": "the saddle", "is": "a saddle", "energy_eV": 1.43, "lengths_Å": {"H162–Si11": 1.58, "Ge161–Cl159": 2.57, "H162–Ge161": 1.89, "Si11–Cl159": 2.44}, "angles_deg": {"Ge161–H162–Si11": 136, "Cl159–Si11–H162": 74, "H162–Ge161–Cl159": 67, "Si11–Cl159–Ge161": 80}, "imaginary_wavenumber_per_cm": 262, "stiff_vibrations_per_cm": [1684, 2135, 2165, 2207], "bonded_neighbours_Å": {"Si11": "H162 1.58, C23 1.96, Si27 2.41, Si12 2.47, Cl159 2.44", "Cl159": "Si11 2.44, Ge161 2.57", "Ge161": "H163 1.51, H164 1.52, H165 1.52, H162 1.89, Cl159 2.57", "H162": "Si11 1.58, Ge161 1.89"}, "loewdin_charges_e": {"Si11": 0.56, "Cl159": -0.31, "Ge161": 0.61, "H162": -0.12, "mean of all atoms": 0.04}, "gap_eV": {"r²SCAN+rVV10": 1.66, "HSE06-D3(BJ)": 2.12}, "dipole_e_Å": -0.79}, {"state": "the path's end", "is": "a minimum", "energy_eV": -0.02, "lengths_Å": {"H162–Si11": 1.48, "Ge161–Cl159": 2.16, "H162–Ge161": 4.43, "Si11–Cl159": 4.21}, "stiff_vibrations_per_cm": [2166, 2183, 2186, 2226], "bonded_neighbours_Å": {"Si11": "H162 1.48, C23 1.97, Si27 2.39, Si12 2.43", "Cl159": "Ge161 2.16", "Ge161": "H165 1.52, H163 1.52, H164 1.52, Cl159 2.16", "H162": "Si11 1.48"}, "loewdin_charges_e": {"Si11": 0.4, "Cl159": -0.29, "Ge161": 0.63, "H162": -0.03, "mean of all atoms": 0.04}, "gap_eV": {"r²SCAN+rVV10": 1.72, "HSE06-D3(BJ)": 2.19}, "dipole_e_Å": -0.95}, {"state": "the surface after the step", "is": "a minimum", "lengths_Å": {"H162–Si11": 1.48}, "stiff_vibrations_per_cm": [2208], "bonded_neighbours_Å": {"Si11": "H162 1.48, C23 1.97, Si27 2.39, Si12 2.43", "H162": "Si11 1.48"}, "loewdin_charges_e": {"Si11": 0.4, "H162": -0.03, "mean of all atoms": 0.04}, "gap_eV": {"r²SCAN+rVV10": 1.71, "HSE06-D3(BJ)": 2.19}, "band_edges_from_the_vacuum_eV": {"r²SCAN+rVV10": {"highest_filled": -6.33, "lowest_empty": -4.61}, "HSE06-D3(BJ)": {"highest_filled": -6.66, "lowest_empty": -4.48}}, "dipole_e_Å": -1.15}, {"state": "the leaving gas", "is": "a molecule of GeH₃Cl", "lengths_Å": {"Ge161–Cl159": 2.15}, "stiff_vibrations_per_cm": [2168, 2184, 2184], "bonded_neighbours_Å": {"Cl159": "Ge161 2.15", "Ge161": "H164 1.52, H163 1.52, H165 1.52, Cl159 2.15"}, "loewdin_charges_e": {"Cl159": -0.29, "Ge161": 0.65, "mean of all atoms": 0.05}, "homo_lumo_gap_eV": {"r²SCAN+rVV10": 6.65, "HSE06-D3(BJ)": 7.32}}]}, "structures": {"about": "Positions in Å of the reacting groups and the atoms that hold them, with the vacuum along +z. The slab is periodic in its plane, so two bonded atoms may be printed a cell apart. The minima and saddles are r²SCAN+rVV10's.", "the path's start": "Si11 8.26 7.39 14.59; Si12 10.66 7.62 14.90; C23 7.87 5.76 13.56; Si27 7.75 9.53 13.66; Cl159 7.30 7.43 16.42; Ge161 8.33 6.40 19.78; H162 9.26 5.59 18.89; H163 8.55 7.88 19.54; H164 6.89 6.04 19.47; H165 8.62 6.08 21.24", "the saddle": "Si11 8.28 7.34 14.65; Si12 10.72 7.64 14.80; C23 7.89 5.76 13.55; Si27 7.78 9.52 13.74; Cl159 6.07 7.43 15.68; Ge161 7.53 7.23 17.77; H162 8.49 6.98 16.17; H163 7.85 8.71 17.85; H164 6.21 6.81 18.39; H165 8.65 6.32 18.25", "the path's end": "Si11 8.25 7.35 14.62; Si12 10.65 7.62 14.90; C23 7.89 5.76 13.51; Si27 7.75 9.50 13.70; Cl159 7.36 7.42 18.74; Ge161 6.68 9.17 19.80; H162 7.60 7.20 15.95; H163 5.57 9.78 18.97; H164 6.19 8.68 21.15; H165 7.88 10.10 19.93"}, "run_times": ["relaxations with the learned potential PET-MAD and D3(BJ) (160 atoms): 43 s on 8 vCPUs (AMD EPYC).", "search for the step's paths with the learned potential PET-MAD and D3(BJ) (165 atoms): 733 s on 16 vCPUs (Intel Xeon).", "r²SCAN+rVV10 relaxation in our DFT code, with the learned potential PET-MAD choosing the steps, 3 runs (160 to 165 atoms): 62 to 101 s each on 16 vCPUs (AMD EPYC, Intel Xeon).", "r²SCAN+rVV10 single point in our DFT code, with a search for lower electronic states, 6 runs (160 to 165 atoms): 99 to 177 s each on 16 vCPUs (AMD EPYC).", "r²SCAN+rVV10 relaxation of a molecule in our DFT code, with the learned potential PET-MAD choosing the steps, 2 runs (5 atoms): 18 to 25 s each on 8 vCPUs (AMD EPYC).", "r²SCAN+rVV10 single point of a molecule in our DFT code, with a search for lower electronic states, 2 runs (5 atoms): 19 to 34 s each on 8 vCPUs (AMD EPYC).", "r²SCAN+rVV10 search for saddles and their ends in our DFT code, with the learned potential PET-MAD choosing the steps (165 atoms): 1,306 s on 16 vCPUs (AMD EPYC).", "rev-vdW-DF2 single point of a molecule in our DFT code, with a search for lower electronic states, 2 runs (5 atoms): 11 to 27 s each on 8 vCPUs (AMD EPYC).", "RPBE single point of a molecule in our DFT code, with a search for lower electronic states, 2 runs (5 atoms): 6 to 16 s each on 8 vCPUs (AMD EPYC).", "HSE06-D3(BJ) single point of a molecule in our DFT code, with a search for lower electronic states, 2 runs (5 atoms): 16 to 28 s each on 8 vCPUs (AMD EPYC).", "ωB97M-V single point of a molecule in our DFT code, with a search for lower electronic states, 2 runs (5 atoms): 36 to 59 s each on 8 vCPUs (AMD EPYC).", "rev-vdW-DF2 single point in our DFT code, with a search for lower electronic states (160 atoms): 117 s on 16 vCPUs (AMD EPYC).", "RPBE single point in our DFT code, with a search for lower electronic states (160 atoms): 104 s on 16 vCPUs (AMD EPYC).", "HSE06-D3(BJ) single point in our DFT code, with a search for lower electronic states (160 atoms): 25 s on one H200.", "ωB97M-V single point in our DFT code, with a search for lower electronic states (160 atoms): 85 s on one H200.", "rev-vdW-DF2 single points on 4 structures in our DFT code, with a search for lower electronic states (165 atoms): 474 s on 16 vCPUs (AMD EPYC).", "RPBE single points on 4 structures in our DFT code, with a search for lower electronic states (165 atoms): 391 s on 16 vCPUs (AMD EPYC).", "HSE06-D3(BJ) single points on 4 structures in our DFT code, with a search for lower electronic states (165 atoms): 85 s on one H200.", "ωB97M-V single points on 4 structures in our DFT code, with a search for lower electronic states (165 atoms): 307 s on one H200.", "r²SCAN+rVV10 force constants by finite differences in our DFT code, 5 runs (160 to 165 atoms): 560 to 1,304 s each on 16 vCPUs (AMD EPYC).", "r²SCAN+rVV10 force constants by finite differences in our DFT code, 2 runs (5 atoms): 53 to 130 s each on 8 vCPUs (AMD EPYC).", "single points of a molecule or a capped cluster in HSE06-D3(BJ), ωB97M-V, r²SCAN+rVV10, in a triple-zeta basis, in our DFT code, 7 runs (5 to 19 atoms): 4 to 14 s each on 8 vCPUs (AMD EPYC, Intel Xeon).", "CCSD(T) of a molecule or a capped cluster in a triple-zeta basis, with MP2 in a quadruple-zeta one, in our DFT code, 4 runs (5 to 14 atoms): 5 to 48 s each on 8 vCPUs (AMD EPYC, Intel Xeon).", "CCSD(T) of a molecule or a capped cluster in a triple-zeta basis, with MP2 in a quadruple-zeta one, in our DFT code, 3 runs (19 atoms): 65 to 70 s each on 16 vCPUs (AMD EPYC)."]}